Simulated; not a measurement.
{"formula": "Ca(BH4)2", "space_group": "Fddd", "property": "dielectric response", "method": {"name": "r²SCAN perturbation theory, at 0 K", "program": "dft", "known_error": "In our tests against measurements, in r²SCAN, electronic permittivities of main-group and closed-shell compounds were typically 4% too high (65 crystals), and static ones under 20 were 4% off (85, mostly measured at room temperature)."}, "notes": ["The indices and the reflectance, at normal incidence, hold well below the gap and above the vibrations, and the polarisability is by Clausius and Mossotti's relation. A single permittivity is a mean over directions, and the single index and the reflectance follow from the mean electronic permittivity. The principal indices are listed lowest first, and the birefringence is their spread.", "Tensors have x along a and y in the plane of a and b, and a Born tensor is that of the atom at its site's listed position, with a row for each direction of the field. An element's sites are numbered in the structure's order.", "The listed frequencies are harmonic, at Γ and transverse, with each degenerate set given once, and a negative one is imaginary. Stability away from Γ wasn't calculated.", "The remaining notes are on the crystal's structure and ground state.", "The gap in r²SCAN is typically 20 to 30% too narrow, by our tests."], "caution": "Some of these results are doubtful; see the notes after them.", "values": {"static_permittivity": 5.58, "electronic_permittivity": 2.64, "ionic_permittivity": 2.93, "refractive_index": 1.63, "principal_refractive_indices": [1.605, 1.629, 1.644], "birefringence": 0.04, "reflectance_below_the_gap": 0.057, "electronic_polarisability_Å3_per_formula_unit": 8.81, "static_permittivity_tensor": [[4.46, 0, 0], [0, 6.88, 0], [0, 0, 5.39]], "electronic_permittivity_tensor": [[2.58, 0, 0], [0, 2.7, 0], [0, 0, 2.65]], "born_charges_e": [{"site": "Ca", "mean": 2.26, "tensor": [[2.07, 0, 0], [0, 2.43, 0], [0, 0, 2.29]]}, {"site": "B", "mean": 0.21, "tensor": [[0.22, -0.06, 0], [0, 0.21, 0], [0, 0, 0.2]]}, {"site": "H1", "mean": -0.35, "tensor": [[-0.42, -0.13, 0.16], [-0.14, -0.2, 0], [0.17, -0.02, -0.42]]}, {"site": "H2", "mean": -0.32, "tensor": [[-0.21, 0.19, -0.04], [0.11, -0.51, 0.2], [0, 0.19, -0.26]]}], "infrared_active_frequencies_cm-1": [92, 182, 205, 229, 251, 317, 328, 443, 531, 569, 1065, 1071, 1108, 1212, 1217, 1235, 1331, 2351, 2365, 2386, 2429, 2447, 2471], "permittivity_that_each_adds": [0.45, 0.17, 0.63, 0.87, 0.18, 0.21, 0.25, 0.0, 0.01, 0.01, 0.0, 0.01, 0.01, 0.03, 0.02, 0.01, 0.01, 0.01, 0.02, 0.0, 0.01, 0.02, 0.0], "other_optical_frequencies_cm-1": [-44, 106, 117, 170, 177, 237, 270, 272, 293, 312, 326, 371, 408, 507, 526, 564, 582, 1078, 1086, 1113, 1121, 1122, 1220, 1222, 1245, 1247, 1249, 1331, 1333, 1336, 2348, 2354, 2354, 2390, 2399, 2445, 2455, 2455, 2457, 2466], "highest_polar_longitudinal_frequency_cm-1": 2482}, "structure": {"origin_choice": 2, "cell": {"a": 7.356, "b": 8.741, "c": 12.969}, "sites": [["Ca", "8a", 0.125, 0.125, 0.125], ["B", "16g", 0.125, 0.125, 0.3487], ["H", "32h", 0.0118, 0.3779, 0.5449], ["H", "32h", 0.1109, 0.0125, 0.4031]], "relaxed_in": "r²SCAN", "starting_structure": "a calculated one from the Materials Project"}, "ground_state": {"method": "r²SCAN", "program": "dft", "energy_above_hull_meV_per_atom": 0, "magnetic_order": "none"}, "notes_on_the_results": {"notes": ["Of the 2.93 that the ions add to the mean permittivity, 0.87 comes from the vibration at 229 cm⁻¹ (kinetic energy 43% B, 42% Ca and 15% H), 0.63 from that at 205 cm⁻¹ (45% H, 30% B and 26% Ca) and 0.45 from that at 92 cm⁻¹ (64% H and 29% B).", "The lowest optical vibration's kinetic energy is 48% H and 47% B, and the highest one's 90% H.", "The lowest frequency is too near zero to tell whether the crystal would distort, since for such a vibration a real one under 60 cm⁻¹ can't be told from an imaginary one.", "By site, the lowest vibration's kinetic energy is 47% B and 46% H2.", "The structure's symmetry forbids piezoelectricity."]}, "run_times": {"this_property": ["r²SCAN DFPT Γ-point phonons, permittivity and Born charges with their ground state (22 atoms, 45 k-points, further k-points of its own for the field's response): 36 s on 16 vCPUs (Intel Xeon)."]}}